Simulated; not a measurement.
{"formula": "CsLuZnS3", "space_group": "Cmcm", "property": "electric field gradients and quadrupole couplings", "method": {"name": "r²SCAN+rVV10", "program": "dft", "known_error": "In our tests on 74 crystals, 83 quadrupole couplings of various elements lay typically 10% from the measured ones, and within 25% four times in five, though small ones can be far off."}, "notes": ["The gradients are for atoms at rest. Vzz is the tensor's principal value of largest size. A coupling is the size of eQVzz/h, for the isotope's tabulated quadrupole moment Q (Stone, IAEA, INDC(NDS)-0833, 2021). A site's number counts its element's sites in the structure's order.", "Spin–orbit coupling is left out, which can move the gradients at and beside Lu. In our tests it moved some heavy elements' by next to nothing, and Bi's in Bi₂Se₃ by over half.", "The remaining notes are on the crystal's structure and ground state.", "The gap in r²SCAN+rVV10 is typically 20 to 30% too narrow, by our tests."], "values": {"sites": {"Cs": {"Vzz_1e21_V_per_m2": 7.67, "asymmetry": 0.39, "isotope": "133Cs", "quadrupole_coupling_size_MHz": 0.636, "highest_NQR_line_MHz": 0.134}, "Lu": {"Vzz_1e21_V_per_m2": 8.67, "asymmetry": 0.4, "isotope": "175Lu", "quadrupole_coupling_size_MHz": 731, "highest_NQR_line_MHz": 154}, "Zn": {"Vzz_1e21_V_per_m2": -4.45, "asymmetry": 0.06, "Vzz_axis": "along c", "isotope": "67Zn", "quadrupole_coupling_size_MHz": 13.1, "highest_NQR_line_MHz": 3.93}, "S1": {"Vzz_1e21_V_per_m2": 4.81, "asymmetry": 0.38, "isotope": "33S", "quadrupole_coupling_size_MHz": 8.08, "highest_NQR_line_MHz": 4.14}, "S2": {"Vzz_1e21_V_per_m2": 6.5, "asymmetry": 0.07, "isotope": "33S", "quadrupole_coupling_size_MHz": 10.9, "highest_NQR_line_MHz": 5.46}}}, "structure": {"cell": {"a": 3.92, "b": 15.288, "c": 10.329}, "sites": [["Cs", "4c", 0, 0.2608, 0.25], ["Lu", "4a", 0, 0, 0], ["Zn", "4c", 0, 0.5414, 0.25], ["S", "4c", 0, 0.9499, 0.25], ["S", "8f", 0, 0.3856, 0.556]], "relaxed_in": "r²SCAN+rVV10", "starting_structure": "a calculated one, made by putting other elements into a structure from the Materials Project or the Crystallography Open Database and relaxing it with the learned potential PET-OMat"}, "ground_state": {"method": "r²SCAN+rVV10", "program": "dft", "energy_above_hull_meV_per_atom": 0, "magnetic_order": "none"}, "run_times": {"this_property": ["r²SCAN+rVV10 single point with electric field gradients (12 atoms, 120 k-points): 16 s on 4 vCPUs (AMD EPYC)."]}}